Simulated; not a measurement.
{"formula": "Sc4Mg", "space_group": "I4/mmm", "property": "magnetic moments under pressure", "method": {"name": "r²SCAN, from cells of slightly less and more volume with the shape and atoms relaxed, at 0 K", "program": "dft", "known_error": "In our tests of r²SCAN on three strongly magnetic metals, the net moment's fall with pressure was within 12% of the measured one in two of them, but three times too small in YFe₂, and in 29 crystals whose d ln m/d ln V was 1 or more, another meta-GGA found no magnetic order in half, and typically differed by a factor of two in the rest."}, "notes": ["The remaining notes are on the crystal's structure and ground state.", "r²SCAN can give a metal moments that are too large, or that the real one lacks, and can choose the wrong order."], "caution": "The crystal's structure or ground state is in some doubt; see the notes after the results.", "structure": {"cell": {"a": 3.317, "c": 22.428}, "sites": [["Sc", "4e", 0, 0, 0.197], ["Sc", "4e", 0, 0, 0.4027], ["Mg", "2a", 0, 0, 0]], "relaxed_in": "r²SCAN", "starting_structure": "a calculated one from the Alexandria database"}, "values": {"log_moment_slope_with_log_volume": 0.01, "hydrostatic_bulk_modulus_GPa": 53.1}, "ground_state": {"method": "r²SCAN", "program": "dft", "energy_above_hull_meV_per_atom": 27, "magnetic_order": "ferromagnetic", "kind_of_order_is_decided_in_this_method": false}, "notes_on_the_results": {"notes": ["With 2% less and more volume (steps of 0.02 in ln V), and the shape and atoms relaxed, in the same magnetic order, the pressure changes by +1.10 and −1.02 GPa, which is a bulk modulus of 53.1 GPa. Each 1% of volume changes a by 0.31% and c by 0.39%.", "The integral of the spin density's size, which is 0.56 μB per atom, changes by 0.00% when squeezed and by +0.05% when stretched, so d ln m/d ln V is 0.01. The net moment changes by +0.003 and −0.001 μB per formula unit.", "The remaining notes are on the crystal's structure and ground state.", "The magnetic order is undecided, since the lowest states are too close to rank with confidence."]}, "run_times": {"this_property": ["r²SCAN relaxation in a fixed cell, 7 runs (5 atoms, 675 k-points, spin-polarised): from 9 s (2 steps) to 16 s (3 steps) on 16 vCPUs (AMD EPYC), summing to 83 s."]}}